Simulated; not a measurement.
{"formula": "Ca3Pt2In3", "space_group": "P-62m", "property": "relaxed structure and formation energy", "method": {"name": "r²SCAN", "program": "our DFT code", "known_error": "On alloys and other crystals with few anions or none in our tests, it missed measured formation enthalpies by 0.05 eV per atom and volumes by 1.5% on average. Its competing phases and elements may have used any of our builds. Put on one zero, their energies agreed within 0.13 meV per atom in nine of ten, but about one magnetic run in fifty ended in another state."}, "notes": ["A learned potential took the relaxation's first steps, and DFT finished it. No distortion of lower symmetry was looked for, except any that an order of spins or orbitals brings, so the crystal may be unstable against one.", "The values with spin–orbit coupling rest on a further run, with no atom moved. All the others leave it out. In our tests on six compounds, our DFT code and VASP differed by 0.01 eV per atom on average in the coupling's effect on the formation energy.", "The hull is built from a list of measured and predicted phases of these elements, in the same method. Most of those were relaxed by a learned potential and then loosely by DFT, which in a few left the potential's cell as it was.", "In our tests the cohesive energies of 22 transition metals missed by 0.4 eV per atom on average, and a compound carries its elements' errors in proportion.", "The states at the Fermi level are averaged over about 0.1 eV.", "The formation energy is relative to fcc Ca, fcc Pt and tetragonal In.", "Our list of phases has no other structure of this formula, so none was compared."], "values": {"formation_energy_eV_per_atom": -0.758, "energy_above_hull_meV_per_atom": 96, "cohesive_energy_eV_per_atom": 3.86, "band_gap_eV": 0.0, "states_at_fermi_level_per_eV_per_atom": 0.63, "unenhanced_sommerfeld_coefficient_mJ_per_K2_per_mol_of_atoms": 1.48, "density_g_per_cm3": 7.28, "volume_Å3_per_atom": 24.36, "magnetic_order": "none", "formation_energy_with_spin_orbit_eV_per_atom": -0.735, "band_gap_with_spin_orbit_eV": 0.0, "states_at_fermi_level_with_spin_orbit_per_eV_per_atom": 0.61, "dimensions_of_bonding": 3, "is_polar": false, "nearest_neighbours_Å": {"Pt–In": 2.86, "Ca–Pt": 3.03}, "neighbours": {"Ca": "4 Pt at 3.03 Å and 6 In (2 at 3.26 and 4 at 3.34 Å)", "Pt": "3 In at 2.86 Å and 6 Ca at 3.03 Å", "In": "2 Pt at 2.86 Å (98° apart), 2 In at 3.22 Å and 6 Ca (2 at 3.26 and 4 at 3.34 Å)"}, "shortest_distances_of_other_pairs_Å": {"Ca–Ca": 3.92}, "lowest_mixture_of_other_formulas": [{"formula": "CaPtIn", "space_group": "Pnma", "share_of_atoms": 0.75, "formation_energy_eV_per_atom": -0.944, "structure_is_from": "the Materials Project"}, {"formula": "CaIn", "space_group": "I4/mmm", "share_of_atoms": 0.25, "formation_energy_eV_per_atom": -0.586, "structure_is_from": "the Materials Project"}], "energy_above_that_mixture_meV_per_atom": 96}, "structure": {"cell": {"a": 7.465, "c": 4.037}, "sites": [["Ca", "3f", 0.4085, 0, 0], ["Pt", "2d", "1/3", "2/3", 0.5], ["In", "3g", 0.7511, 0, 0.5]], "relaxed_in": "r²SCAN", "before_relaxation": {"source": "a calculated one from the Alexandria database", "space_group": "P-62m", "cell": {"a": 7.579, "c": 3.974}, "sites": [["Ca", "3f", 0.4097, 0, 0], ["Pt", "2d", "1/3", "2/3", 0.5], ["In", "3g", 0.753, 0, 0.5]]}}, "notes_on_the_results": {"notes": ["No lower state came from starting with parallel or opposed spins."]}, "run_times": {"relaxation_and_ground_state": ["The learned potential PET-MAD, first guess at the structure, which DFT may not use (8 atoms): 14 s on 4 vCPUs (Intel Xeon).", "Our DFT code, r²SCAN single point, 10 runs: from 8 s (8 atoms, 250 k-points, light settings) to 35 s (16 atoms, 5×5×5 k-mesh, spin-polarised, light settings) on 4 vCPUs, summing to 2.6 min.", "Our DFT code, r²SCAN single point (16 atoms, 162 k-points, spin-polarised, light settings): 33 s on 16 vCPUs (Intel Xeon).", "Our DFT code, r²SCAN relaxation (8 atoms, 225 k-points, 5 steps): 13 s on 4 vCPUs (AMD EPYC).", "Our DFT code, r²SCAN relaxation (8 atoms, 588 k-points, 6 steps): 9 s on 16 vCPUs (AMD EPYC).", "Our DFT code, r²SCAN single point with band energies (8 atoms, 270 k-points, bands at 120 k-points): 25 s on 4 vCPUs (AMD EPYC).", "Our DFT code, r²SCAN single point with density of states (8 atoms, 112 k-points, 896-point k-mesh for the density of states): 13 s on 4 vCPUs (AMD EPYC).", "Our DFT code, r²SCAN+SOC single point with density of states (8 atoms, 112 k-points, 896-point k-mesh for the density of states): 15 s on 16 vCPUs (AMD EPYC).", "Together these used 30 vCPU-minutes."]}}